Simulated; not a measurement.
{"formula": "SrTi4(PO4)6", "space_group": "R-3", "property": "barrier to an ion's migration", "of": {"ion": "Sr", "charge": 2, "mechanism": "vacancy", "path": "the easiest"}, "method": {"name": "a search for hops in the learned potential PET-MAD, which gave no path to be calculated in r²SCAN", "program": "UPET 0.3.1 and ASE 3.30", "known_error": "For doubly charged ions in crystals without moments we have compared only four barriers with measurements, which plain r²SCAN missed by 0.1 to 0.3 eV, three of them too low."}, "notes": ["The search ran in the learned potential PET-MAD, in a supercell of 70 atoms that repeats every 8.3 Å, with the crystal's lattice held. The potential has no notion of charge.", "Every barrier, place, length and energy here, but the perfect crystal's, comes from structures that the learned potential relaxed and DFT didn't.", "Within one search, any second potential only recalculates the energies, with no atom moved, and its figures aren't given here.", "The remaining notes are on the crystal's structure and ground state.", "In a wide-gap oxide of Ti, V, Nb, Ta, Mo or W, the gap in r²SCAN is typically 0 to 15% below the measured edge of absorption, by our tests."], "structure": {"cell": {"a": 8.323, "c": 22.684}, "sites": [["Sr", "3a", 0, 0, 0], ["Ti", "6c", 0, 0, 0.1492], ["Ti", "6c", 0, 0, 0.3548], ["P", "18f", 0.003, 0.2856, 0.7482], ["O", "18f", 0.0142, 0.1889, 0.0908], ["O", "18f", 0.0142, 0.8187, 0.1942], ["O", "18f", 0.0716, 0.2179, 0.4002], ["O", "18f", 0.0767, 0.2187, 0.6976]], "relaxed_in": "r²SCAN", "starting_structure": "a calculated one from the Materials Project"}, "values": {"barrier_eV": null}, "ground_state": {"method": "r²SCAN", "program": "dft", "energy_above_hull_meV_per_atom": 0, "magnetic_order": "none"}, "notes_on_the_results": {"notes": ["No barrier is given, since Sr's sites don't join up through the crystal by hops of up to 5.8 Å, the longest that the search follows in so small a supercell."]}, "run_times": {"this_property": ["The learned potential PET-MAD, relaxations and nudged elastic bands for a vacancy's hops, then single points of the smaller cell in PET-OMat (69 atoms, minima and saddles relaxed again with 279 atoms): 74 s on 16 vCPUs (AMD EPYC)."]}}